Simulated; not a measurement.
{"formula": "Sc2IrO6", "space_group": "P4_2/mnm", "property": "band gap and magnetic moments under pressure", "method": {"name": "r²SCAN, from cells of slightly less and more volume with the shape and atoms relaxed, at 0 K", "program": "dft", "known_error": "In our tests of r²SCAN on nine mostly stiff crystals without moments, the gap's dE/d ln V was on average 1.0 eV from the measured one and its dE/dP 7 meV per GPa, though a soft crystal's error per GPa can be many times that, and those tests say nothing of a magnet's slopes."}, "notes": ["The remaining notes are on the crystal's structure and ground state.", "The ground state's band edges weren't searched for again with spin–orbit coupling, so its gap with that may be too wide. The ground state's two gaps alone don't show whether spin–orbit coupling has inverted the bands.", "The magnetic orders were compared without spin–orbit coupling, which is strong on Ir, and can change which is lowest.", "r²SCAN can choose the wrong magnetic order, or give one to a crystal that really has none."], "caution": "Some of these results are doubtful; see the notes after them.", "values": {"gap_slope_with_pressure_meV_per_GPa": -5.5, "gap_slope_with_log_volume_eV": 1.06, "least_direct_gap_slope_with_log_volume_eV": 0.91, "log_moment_slope_with_log_volume": 0.23, "hydrostatic_bulk_modulus_GPa": 194}, "structure": {"cell": {"a": 4.741, "c": 9.351}, "sites": [["Sc", "4e", 0, 0, 0.3332], ["Ir", "2a", 0, 0, 0], ["O", "4f", 0.2887, 0.2887, 0], ["O", "8j", 0.3097, 0.3097, 0.3467]], "relaxed_in": "r²SCAN", "starting_structure": "a calculated one from the Alexandria database"}, "ground_state": {"method": "r²SCAN", "program": "dft", "energy_above_hull_meV_per_atom": 47, "band_gap_eV": 0.34, "band_gap_with_spin_orbit_eV": 0.26, "magnetic_order": "antiferromagnetic"}, "notes_on_the_results": {"notes": ["With 1% less and more volume (steps of 0.01 in ln V), and the shape and atoms relaxed, in the same magnetic order, the pressure changes by +1.98 and −1.89 GPa, which is a bulk modulus of 194 GPa. Each 1% of volume changes a by 0.38% and c by 0.24%.", "The r²SCAN gap changes by −10 meV when squeezed and by +11 meV when stretched, so dE/d ln V is 1.06 eV and dE/dP is −5.5 meV per GPa.", "The least direct gap changes by −9 meV when squeezed and by +10 meV when stretched, so its dE/d ln V is 0.91 eV and its dE/dP is −4.7 meV per GPa.", "The integral of the spin density's size, which is 0.31 μB per atom, changes by −0.23% when squeezed and by +0.23% when stretched, so d ln m/d ln V is 0.23.", "A slope of under 1 eV in the volume is within the method's error, so even its sign is unsure.", "Spin–orbit coupling may invert the bands, and these values, which leave it out, could then be far off.", "The remaining notes are on the crystal's structure and ground state.", "Without a U, the gap in r²SCAN of a compound with moments on an open d shell can be several times too narrow."]}, "run_times": {"this_property": ["r²SCAN relaxation in a fixed cell, 6 runs (36 atoms, 96 k-points, spin-polarised): from 21 s (1 step) to 60 s (5 steps) on 16 vCPUs (AMD EPYC), summing to 3.8 min.", "r²SCAN single point with band energies, 3 runs (36 atoms, 96 k-points, spin-polarised): from 30 s (bands at 46 k-points) to 51 s (bands at 64 k-points) on 16 vCPUs (AMD EPYC), summing to 2.0 min.", "Together these used 92 vCPU-minutes."]}}